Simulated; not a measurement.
{"formula": "TaV2Sb", "space_group": "P4_2/mmc", "property": "Bader charges", "method": {"name": "r²SCAN, with Bader's analysis of the density", "program": "our DFT code", "known_error": "In our tests on over 100 crystals, our DFT code's and VASP's mean charges of an element differed by 0.01 e in the median, and by about 0.3 e at most, in perchlorates, where our DFT code's match a calculation with all the electrons."}, "notes": ["A Bader charge is not an oxidation state: in a salt it's usually smaller, and in an alloy it also counts how the atoms share the space.", "Our own script averages the atoms' charges, and gives any maximum of the density on a bond between two like atoms of a non-metal or metalloid to those atoms.", "Electrons between the atoms, as in an electride, count as an atom's unless the density has a maximum there.", "The values leave out spin–orbit coupling."], "caution": "The crystal's structure or ground state is in some doubt; see the notes after the results.", "values": {"mean_charges_e": {"Ta": 0.29, "V": 0.48, "Sb": -1.24}, "mean_basin_volumes_Å3": {"Ta": 16.4, "V": 12.8, "Sb": 22.7}}, "structure": {"cell": {"a": 4.999, "c": 5.171}, "sites": [["Ta", "2e", 0, 0, 0.25], ["V", "4k", 0.2427, 0.5, 0.5], ["Sb", "2c", 0, 0.5, 0]], "relaxed_in": "r²SCAN", "starting_structure": "a calculated one from the Open Quantum Materials Database"}, "ground_state": {"method": "r²SCAN", "program": "our DFT code", "energy_above_hull_meV_per_atom": 70, "magnetic_order": "antiferromagnetic", "kind_of_order_is_decided_in_this_method": false}, "notes_on_the_results": {"notes": ["The remaining notes are on the crystal's structure and ground state.", "The magnetic order is undecided, since the lowest states are too close to rank with confidence. DFT often gives a metal weak moments that the real one lacks, so this one's may not be real."]}, "run_times": {"this_property": ["Our DFT code, r²SCAN single point with Bader charges (8 atoms, 686 k-points, spin-polarised): 2.1 min on 16 vCPUs (Intel Xeon)."]}}